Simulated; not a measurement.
{"formula": "NaSbBr2F4", "space_group": "P4_2/m", "property": "orbital make-up of the electronic states", "method": {"name": "r²SCAN, with Löwdin's projections of the states", "program": "our DFT code", "known_error": "In our tests on 61 crystals, our DFT code and VASP agreed within 0.05 eV on a centre and 1 point on a share nine times in ten, but another choice of orbitals often changes a share by 10 to 60% of itself, and typically moves a centre by 0.1 eV, or by 0.3 for an early metal's d and 0.7 for a metal's p."}, "notes": ["Our DFT code projects the states on free atoms' orbitals, made orthogonal by Löwdin's method, and our own script averages over energy, so counts and shares are approximate.", "A shell's centre is the mean energy of the middle 80% of its filled states, over all its element's atoms, and its marks are the means around their 10% and 90% points. Its count includes its share of the bonds, so a formally empty shell has one too.", "What a shell has below the lowest energy that is counted, as in the 2s bands of N, O and F, is left out, so its count can be short.", "Energies are from the valence-band top, and states are counted down to −12 eV, or −17 for Sb 5s. A shell may have gaps between its marks, so its centre is a mean and needn't be a level. Weight in a distant band can pull a mark far out, and the centre too.", "The shares of the highest filled and the lowest empty state are means over any states that are degenerate with them. Those within 0.3 eV can differ, since a flatter band nearby can outweigh that state.", "The rest of the states lies in shells that aren't named, such as most elements' outer s, or in no orbital, as between the atoms. Most metals' empty p shells aren't projected on, so their neighbours' counts and shares take in part of that weight.", "These states are calculated without spin–orbit coupling, which would split Br 4p and Sb 5p.", "The remaining notes are on the crystal's structure and ground state.", "The gap of a halide in r²SCAN is typically 25 to 35% too narrow, by our tests."], "values": {"filled_shells": {"Sb 5s": {"electrons_per_atom": 0.9, "centre_eV": -8.78, "lower_mark_eV": -12.6, "upper_mark_eV": -6.1}, "Sb 5p": {"electrons_per_atom": 1.1, "centre_eV": -4.74, "lower_mark_eV": -5.5, "upper_mark_eV": -1.7}, "Br 4p": {"electrons_per_atom": 5.3, "centre_eV": -0.88, "lower_mark_eV": -3.1, "upper_mark_eV": -0.2}, "F 2p": {"electrons_per_atom": 5.6, "centre_eV": -3.54, "lower_mark_eV": -5.7, "upper_mark_eV": -2.2}}, "shares_within_0.3_eV_of_the_valence_band_top_percent": {"Br 4p": 94, "F 2p": 5, "the rest": 1}, "shares_within_0.3_eV_of_the_conduction_band_bottom_percent": {"Sb 5s": 41, "F 2p": 24, "Br 4p": 24, "the rest": 11}, "shares_of_the_highest_filled_state_percent": {"Br 4p": 97, "F 2p": 3, "the rest": 1}, "shares_of_the_lowest_empty_state_percent": {"Sb 5s": 38, "Br 4p": 22, "F 2p": 22, "the rest": 19}}, "structure": {"cell": {"a": 5.967, "c": 9.699}, "sites": [["Na", "2e", 0, 0, 0.25], ["Sb", "2c", 0, 0.5, 0], ["Br", "4j", 0.3205, 0.2349, 0], ["F", "8k", 0.1368, 0.6833, 0.1408]], "relaxed_in": "r²SCAN", "starting_structure": "a calculated one, made by putting other elements into a structure from the Materials Project or the Crystallography Open Database and relaxing it with the learned potential PET-OMat"}, "ground_state": {"method": "r²SCAN", "program": "our DFT code", "energy_above_hull_meV_per_atom": 25, "magnetic_order": "none"}, "run_times": {"this_property": ["Our DFT code, r²SCAN single point with density of states (16 atoms, 75 k-points, 600-point k-mesh for the density of states): 28 s on 16 vCPUs (Intel Xeon)."]}}